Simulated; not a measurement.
{"material": "amorphous Al₀.₆Hf₀.₄O₁.₇ on Si", "family": "amorphous insulators on silicon, germanium and other cubic channels", "design": {"channel": "Si", "host": "Al", "guest": "Hf", "share": 0.4, "nitrogen": 0}, "what": "one periodic stack of amorphous Al₀.₆Hf₀.₄O₁.₇ and Si(001), with two interfaces", "formula": "Al28Hf19O96Si88", "method": "A stack is periodic, with two abrupt interfaces on Si(001), and has no native oxide, interlayer, hydrogen or fixed charge. The insulator has just enough extra anions to take the electrons of the faces' cut bonds. The insulator was melted and quenched between the faces by the learned potential PET-MAD, with every mass set to 25 u, under restraints that keep the channel whole, its back bonds free of anions, the anions apart and the film unpolarised. Then r²SCAN relaxed it for up to about eight steps at one k-point, with the channel's inner planes held, and lined up the two sides by the potentials at their atoms. The insulator's edges are medians over 6 cells of the glass alone, which PET-MAD quenched and r²SCAN relaxed. They are from PBE0 with 1/ε∞ of exact exchange, in one snapshot of PET-MAD's zero-point and 300 K vibrations. The channel's edges are HSE06's at r²SCAN's lattice, with the valence edge raised as spin–orbit coupling raises r²SCAN's. The code is our DFT code, but for the channel's lattice and spin–orbit shift and the glass's ε∞, which are VASP's.", "check_against_measurements": {"summary": "This method failed its check, against internal photoemission from one group on 12 channels and photoemission from seven groups on silicon. Between channels, a change in the insulator's conduction edge over the channel's valence edge was 0.68 eV off (root mean square), where 0.5 was allowed and predicting no change gives 0.70. A change of insulator was 0.69 eV off for electrons, against 0.64, and 0.87 for holes, against 0.92. Without silica, both were about twice as far off as predicting no change. Against internal photoemission, the conduction edges of insulators other than silica lay 0.5 eV too low on silicon, on average, and 0.5 eV too high on germanium. Barriers for holes were 0.7 eV too high on average, and Al₂O₃'s and HfO₂'s on silicon 0.9 to 2.3 eV too high. Nine of the alloy channels weren't compared, SiGe among them. The channel's gap, which the barrier for electrons subtracts, is unchecked, as are the density, the permittivity and the bonds.", "properties": {}}, "caveats": ["The potential feels no long-range field, and it sets where the ions near the interface end up, and so the interface's dipole. Melting eight pairs again in r²SCAN moved their mean barriers by up to 0.7 eV, and the standard errors leave that out.", "A stack has a gap if r²SCAN gives it over 0.3 eV at its one k-point. The others are averaged in, and the mean is unsound if they are the majority.", "By our own rule, a cell is partly crystallised if its cations' strongest Bragg peak is over half a perfect crystal's. Glassy ones have 0.15 to 0.4 of it, and some lie between.", "The hybrid's gaps of these glasses can miss those of real films by about 2 eV either way. Silica's is 9.9 eV against a measured 8.9 (Afanas'ev and Stesmans, 2000)."], "why_null": "On silicon, melts by this potential put the conduction edges of Al₂O₃, AlN and ZrO₂ 0.9 to 1.7 eV below those from internal photoemission, so such melts' barriers are left null where the cations are mostly Al or mostly Zr.", "against_photoemission": "This very pair wasn't compared. In the check's Al₂Hf₂O₇ on Si, the insulator's conduction edge over the channel's valence edge is 0.76 eV below one group's measured value, and the barrier for holes is 1.77 eV above one group's measured value. This design may miss by another amount.", "this_stack": {"electron_barrier_ev": null, "hole_barrier_ev": null, "r2scan_gap_at_one_k_point_ev": 1.262}, "mean_of_all_stacks": {"electron_barrier_ev": null, "hole_barrier_ev": null, "percent_with_a_gap": 100.0}, "partly_crystallised": false, "strongest_bragg_peak_of_the_cations": 0.272, "mean_atom_of_the_channel_faces": {"bonds_to_insulator_anions": 2.0, "bonds_to_insulator_cations": 0.0, "bonds_along_the_face": 0.0, "share_with_under_four_bonds": 0.0}, "largest_force_left_ev_angstrom": 0.089, "quench_ps": 14.1, "structure_from_learned_potential": {"lattice_angstrom": [[10.88, 0.0, 0.0], [0.0, 10.88, 0.0], [0.0, 0.0, 31.539]], "sites_fractional": [["Si", 0.0271, 0.026, 0.4315], ["Si", 0.228, 0.2357, 0.4271], ["Si", 0.9743, 0.4879, 0.4347], ["Si", 0.2793, 0.7659, 0.4326], ["Si", 0.4818, 0.9795, 0.4342], ["Si", 0.7749, 0.2712, 0.4312], ["Si", 0.5283, 0.5134, 0.4301], ["Si", 0.7282, 0.7254, 0.4289], ["Si", 0.1172, 0.3808, 0.3888], ["Si", 0.376, 0.1222, 0.389], ["Si", 0.1283, 0.8721, 0.3909], ["Si", 0.3802, 0.6223, 0.389], ["Si", 0.6304, 0.3713, 0.3871], ["Si", 0.8794, 0.1261, 0.3884], ["Si", 0.62, 0.8724, 0.3888], ["Si", 0.8724, 0.6216, 0.3872], ["Si", 0.9992, 0.2523, 0.3444], ["Si", 0.2503, 0.9976, 0.3456], ["Si", 0.0006, 0.7505, 0.3465], ["Si", 0.2496, 0.4998, 0.3463], ["Si", 0.499, 0.2484, 0.3457], ["Si", 0.7498, 0.999, 0.3467], ["Si", 0.4997, 0.7491, 0.3444], ["Si", 0.7497, 0.4993, 0.3437], ["Si", 0.125, 0.125, 0.3018], ["Si", 0.375, 0.375, 0.3018], ["Si", 0.125, 0.625, 0.3018], ["Si", 0.375, 0.875, 0.3018], ["Si", 0.625, 0.125, 0.3018], ["Si", 0.875, 0.375, 0.3018], ["Si", 0.625, 0.625, 0.3018], ["Si", 0.875, 0.875, 0.3018], ["Si", 0.0, 0.0, 0.2587], ["Si", 0.25, 0.25, 0.2587], ["Si", 0.0, 0.5, 0.2587], ["Si", 0.25, 0.75, 0.2587], ["Si", 0.5, 0.0, 0.2587], ["Si", 0.75, 0.25, 0.2587], ["Si", 0.5, 0.5, 0.2587], ["Si", 0.75, 0.75, 0.2587], ["Si", 0.125, 0.375, 0.2156], ["Si", 0.375, 0.125, 0.2156], ["Si", 0.125, 0.875, 0.2156], ["Si", 0.375, 0.625, 0.2156], ["Si", 0.625, 0.375, 0.2156], ["Si", 0.875, 0.125, 0.2156], ["Si", 0.625, 0.875, 0.2156], ["Si", 0.875, 0.625, 0.2156], ["Si", 0.0, 0.25, 0.1725], ["Si", 0.25, 0.0, 0.1725], ["Si", 0.0, 0.75, 0.1725], ["Si", 0.25, 0.5, 0.1725], ["Si", 0.5, 0.25, 0.1725], ["Si", 0.75, 0.0, 0.1725], ["Si", 0.5, 0.75, 0.1725], ["Si", 0.75, 0.5, 0.1725], ["Si", 0.125, 0.125, 0.1294], ["Si", 0.375, 0.375, 0.1294], ["Si", 0.125, 0.625, 0.1294], ["Si", 0.375, 0.875, 0.1294], ["Si", 0.625, 0.125, 0.1294], ["Si", 0.875, 0.375, 0.1294], ["Si", 0.625, 0.625, 0.1294], ["Si", 0.875, 0.875, 0.1294], ["Si", 0.0004, 0.9982, 0.0875], ["Si", 0.2569, 0.2497, 0.0843], ["Si", 0.0014, 0.4976, 0.0866], ["Si", 0.2565, 0.7454, 0.0858], ["Si", 0.5038, 0.9965, 0.0828], ["Si", 0.7522, 0.2501, 0.0869], ["Si", 0.4964, 0.4993, 0.0848], ["Si", 0.7456, 0.7558, 0.0856], ["Si", 0.1326, 0.381, 0.0424], ["Si", 0.3829, 0.1244, 0.0386], ["Si", 0.1284, 0.8731, 0.0466], ["Si", 0.3739, 0.6214, 0.038], ["Si", 0.628, 0.3745, 0.0442], ["Si", 0.879, 0.1252, 0.0446], ["Si", 0.6276, 0.872, 0.0353], ["Si", 0.8734, 0.6267, 0.0472], ["Si", 0.032, 0.2266, 0.0054], ["Si", 0.2305, 0.0105, 0.0014], ["Si", 0.0102, 0.7387, 0.0058], ["Si", 0.2152, 0.5315, 0.9934], ["Si", 0.5348, 0.2329, 0.9974], ["Si", 0.7466, 0.025, 0.9965], ["Si", 0.5199, 0.7157, 0.9919], ["Si", 0.7359, 0.521, 0.0036], ["O", 0.0652, 0.9818, 0.5934], ["Al", 0.9601, 0.9446, 0.7451], ["O", 0.8419, 0.7076, 0.8901], ["O", 0.2483, 0.9561, 0.9536], ["Al", 0.8494, 0.8377, 0.6682], ["O", 0.5441, 0.7784, 0.8593], ["Al", 0.7112, 0.7703, 0.8596], ["O", 0.4893, 0.6681, 0.5373], ["O", 0.7155, 0.5287, 0.7365], ["Hf", 0.6513, 0.1149, 0.5207], ["O", 0.9957, 0.2736, 0.9593], ["Al", 0.2486, 0.3298, 0.7467], ["O", 0.5509, 0.0738, 0.5783], ["O", 0.3165, 0.3459, 0.6939], ["O", 0.7588, 0.9766, 0.5284], ["O", 0.4941, 0.4588, 0.4793], ["Al", 0.9437, 0.6192, 0.5241], ["O", 0.1669, 0.6407, 0.6613], ["O", 0.0017, 0.9071, 0.7983], ["Al", 0.1797, 0.3019, 0.6676], ["O", 0.3695, 0.568, 0.8707], ["Al", 0.22, 0.5341, 0.8909], ["O", 0.1095, 0.6371, 0.9893], ["Hf", 0.4845, 0.2938, 0.6681], ["O", 0.3084, 0.4572, 0.5428], ["Al", 0.6725, 0.3734, 0.7499], ["Al", 0.3871, 0.3527, 0.503], ["Al", 0.4663, 0.6514, 0.7704], ["O", 0.9797, 0.428, 0.8969], ["Hf", 0.8667, 0.2283, 0.7976], ["O", 0.9632, 0.6596, 0.8001], ["O", 0.0098, 0.9061, 0.8823], ["Hf", 0.7942, 0.6941, 0.7721], ["Hf", 0.1339, 0.765, 0.8105], ["O", 0.2139, 0.2202, 0.5631], ["Al", 0.6365, 0.4658, 0.8322], ["O", 0.1097, 0.6294, 0.8618], ["O", 0.8372, 0.4874, 0.6194], ["O", 0.5409, 0.0272, 0.4771], ["O", 0.5088, 0.517, 0.7998], ["O", 0.3004, 0.8102, 0.8754], ["Al", 0.884, 0.3575, 0.936], ["Hf", 0.7315, 0.3323, 0.6055], ["O", 0.8496, 0.1049, 0.8457], ["O", 0.391, 0.2949, 0.6111], ["O", 0.1433, 0.7478, 0.7485], ["O", 0.9515, 0.9771, 0.6821], ["O", 0.4655, 0.7352, 0.9446], ["Hf", 0.5654, 0.8422, 0.7079], ["O", 0.2927, 0.1753, 0.762], ["O", 0.8152, 0.2977, 0.7349], ["Hf", 0.254, 0.7448, 0.7015], ["Hf", 0.7465, 0.5531, 0.6728], ["Al", 0.1698, 0.0989, 0.595], ["O", 0.2532, 0.6946, 0.4775], ["O", 0.8661, 0.0795, 0.7514], ["O", 0.5524, 0.276, 0.7303], ["O", 0.7904, 0.5876, 0.5293], ["O", 0.6333, 0.0168, 0.72], ["Hf", 0.0235, 0.557, 0.6329], ["Al", 0.4103, 0.1604, 0.5736], ["O", 0.5151, 0.2986, 0.9522], ["Al", 0.3678, 0.4367, 0.8284], ["O", 0.4603, 0.2314, 0.5273], ["Hf", 0.3131, 0.6487, 0.5333], ["O", 0.2814, 0.4452, 0.7803], ["O", 0.8093, 0.0056, 0.9486], ["O", 0.633, 0.4376, 0.8847], ["O", 0.4139, 0.9234, 0.733], ["Al", 0.9375, 0.3481, 0.7021], ["O", 0.7613, 0.2184, 0.5624], ["O", 0.0097, 0.5544, 0.479], ["O", 0.7662, 0.92, 0.8826], ["O", 0.6316, 0.6152, 0.4497], ["O", 0.2835, 0.3142, 0.4655], ["O", 0.3222, 0.0421, 0.6], ["O", 0.8686, 0.812, 0.7266], ["Hf", 0.0774, 0.2921, 0.8615], ["O", 0.3486, 0.7376, 0.7964], ["O", 0.5021, 0.0488, 0.8059], ["O", 0.232, 0.9101, 0.6684], ["O", 0.7806, 0.8348, 0.8126], ["O", 0.6044, 0.7442, 0.762], ["O", 0.039, 0.5974, 0.5715], ["O", 0.1105, 0.019, 0.7355], ["Al", 0.3667, 0.9918, 0.6505], ["O", 0.414, 0.1221, 0.6804], ["Al", 0.1096, 0.0176, 0.6803], ["O", 0.7408, 0.5968, 0.8276], ["O", 0.78, 0.2481, 0.9166], ["O", 0.6202, 0.4256, 0.6602], ["Al", 0.6175, 0.024, 0.625], ["O", 0.1314, 0.1298, 0.4432], ["O", 0.4253, 0.6817, 0.7138], ["O", 0.7078, 0.7326, 0.6732], ["O", 0.6348, 0.1226, 0.9871], ["O", 0.7542, 0.9649, 0.6474], ["O", 0.1507, 0.1498, 0.6505], ["O", 0.8737, 0.3787, 0.4444], ["Al", 0.4746, 0.1494, 0.8522], ["O", 0.095, 0.321, 0.7157], ["Hf", 0.4073, 0.8925, 0.8278], ["O", 0.7113, 0.2215, 0.4733], ["O", 0.4443, 0.2981, 0.8381], ["Hf", 0.4711, 0.0979, 0.7451], ["O", 0.6445, 0.1824, 0.6479], ["O", 0.7, 0.3369, 0.8031], ["O", 0.8043, 0.4652, 0.9632], ["O", 0.1312, 0.1199, 0.9954], ["Hf", 0.794, 0.1088, 0.6908], ["O", 0.5085, 0.914, 0.6479], ["O", 0.9488, 0.7456, 0.635], ["Al", 0.2569, 0.361, 0.5843], ["O", 0.9716, 0.9766, 0.4748], ["O", 0.1474, 0.4025, 0.6248], ["O", 0.2402, 0.5032, 0.944], ["O", 0.3707, 0.0369, 0.8719], ["O", 0.2247, 0.9495, 0.8134], ["O", 0.22, 0.396, 0.8603], ["O", 0.9387, 0.3817, 0.8222], ["Al", 0.8637, 0.8906, 0.5014], ["Al", 0.4256, 0.7079, 0.8926], ["Al", 0.8928, 0.941, 0.8399], ["Hf", 0.2019, 0.9767, 0.8947], ["Hf", 0.9274, 0.5677, 0.8562], ["O", 0.6161, 0.4284, 0.5696], ["O", 0.9596, 0.786, 0.5318], ["O", 0.9288, 0.5067, 0.6904], ["Hf", 0.6209, 0.548, 0.5243], ["O", 0.1319, 0.1412, 0.8883], ["O", 0.7941, 0.7839, 0.4688], ["O", 0.8858, 0.248, 0.661], ["O", 0.6338, 0.6192, 0.9862], ["O", 0.3759, 0.8756, 0.4447], ["O", 0.6052, 0.1487, 0.8845], ["O", 0.2318, 0.7622, 0.5717], ["Al", 0.8868, 0.8571, 0.9199], ["Al", 0.1701, 0.0796, 0.7831], ["Al", 0.7559, 0.0896, 0.8982], ["O", 0.9476, 0.805, 0.9662], ["Hf", 0.06, 0.8056, 0.5837], ["Al", 0.6215, 0.3001, 0.9107], ["O", 0.0638, 0.1902, 0.8037]]}, "structure_after_r2scan": {"lattice_angstrom": [[10.88, 0.0, 0.0], [0.0, 10.88, 0.0], [0.0, 0.0, 31.539]], "sites_fractional": [["Si", 0.0205, 0.0229, 0.4315], ["Si", 0.2223, 0.2308, 0.4312], ["Si", 0.9702, 0.4868, 0.435], ["Si", 0.2766, 0.7698, 0.4311], ["Si", 0.4776, 0.9824, 0.4354], ["Si", 0.7731, 0.2716, 0.4299], ["Si", 0.5165, 0.5122, 0.4242], ["Si", 0.7241, 0.7322, 0.4278], ["Si", 0.1166, 0.3786, 0.3913], ["Si", 0.3705, 0.1231, 0.3909], ["Si", 0.1273, 0.8761, 0.3906], ["Si", 0.3725, 0.6264, 0.3865], ["Si", 0.6271, 0.3683, 0.3862], ["Si", 0.8799, 0.1286, 0.3882], ["Si", 0.6193, 0.882, 0.3895], ["Si", 0.8745, 0.6271, 0.3888], ["Si", 0.0007, 0.2535, 0.3445], ["Si", 0.2507, 0.9988, 0.3454], ["Si", 0.0019, 0.7522, 0.3462], ["Si", 0.2454, 0.4969, 0.3459], ["Si", 0.4954, 0.2451, 0.3455], ["Si", 0.7515, 0.0018, 0.3461], ["Si", 0.5018, 0.7514, 0.3444], ["Si", 0.7498, 0.5014, 0.3444], ["Si", 0.125, 0.125, 0.3018], ["Si", 0.375, 0.375, 0.3018], ["Si", 0.125, 0.625, 0.3018], ["Si", 0.375, 0.875, 0.3018], ["Si", 0.625, 0.125, 0.3018], ["Si", 0.875, 0.375, 0.3018], ["Si", 0.625, 0.625, 0.3018], ["Si", 0.875, 0.875, 0.3018], ["Si", 0.0, 0.0, 0.2587], ["Si", 0.25, 0.25, 0.2587], ["Si", 0.0, 0.5, 0.2587], ["Si", 0.25, 0.75, 0.2587], ["Si", 0.5, 0.0, 0.2587], ["Si", 0.75, 0.25, 0.2587], ["Si", 0.5, 0.5, 0.2587], ["Si", 0.75, 0.75, 0.2587], ["Si", 0.125, 0.375, 0.2156], ["Si", 0.375, 0.125, 0.2156], ["Si", 0.125, 0.875, 0.2156], ["Si", 0.375, 0.625, 0.2156], ["Si", 0.625, 0.375, 0.2156], ["Si", 0.875, 0.125, 0.2156], ["Si", 0.625, 0.875, 0.2156], ["Si", 0.875, 0.625, 0.2156], ["Si", 0.0, 0.25, 0.1725], ["Si", 0.25, 0.0, 0.1725], ["Si", 0.0, 0.75, 0.1725], ["Si", 0.25, 0.5, 0.1725], ["Si", 0.5, 0.25, 0.1725], ["Si", 0.75, 0.0, 0.1725], ["Si", 0.5, 0.75, 0.1725], ["Si", 0.75, 0.5, 0.1725], ["Si", 0.125, 0.125, 0.1294], ["Si", 0.375, 0.375, 0.1294], ["Si", 0.125, 0.625, 0.1294], ["Si", 0.375, 0.875, 0.1294], ["Si", 0.625, 0.125, 0.1294], ["Si", 0.875, 0.375, 0.1294], ["Si", 0.625, 0.625, 0.1294], ["Si", 0.875, 0.875, 0.1294], ["Si", 0.9997, 0.9988, 0.0877], ["Si", 0.2559, 0.2499, 0.0844], ["Si", 0.0011, 0.4974, 0.0869], ["Si", 0.2549, 0.7462, 0.0859], ["Si", 0.5035, 0.9966, 0.083], ["Si", 0.7514, 0.2501, 0.0871], ["Si", 0.4956, 0.4993, 0.0851], ["Si", 0.7453, 0.7549, 0.0858], ["Si", 0.1301, 0.3796, 0.0423], ["Si", 0.3811, 0.1236, 0.0388], ["Si", 0.1252, 0.8724, 0.0466], ["Si", 0.3715, 0.6206, 0.0384], ["Si", 0.6254, 0.3733, 0.0445], ["Si", 0.8773, 0.1246, 0.0446], ["Si", 0.626, 0.8707, 0.0355], ["Si", 0.8713, 0.6244, 0.0475], ["Si", 0.0291, 0.2256, 0.0055], ["Si", 0.2273, 0.0105, 0.0025], ["Si", 0.0075, 0.7366, 0.0066], ["Si", 0.2131, 0.5302, 0.9947], ["Si", 0.533, 0.231, 0.9983], ["Si", 0.744, 0.0235, 0.9978], ["Si", 0.5181, 0.7146, 0.9935], ["Si", 0.7327, 0.5194, 0.0045], ["O", 0.0639, 0.9823, 0.5895], ["Al", 0.9598, 0.9379, 0.7451], ["O", 0.8314, 0.7036, 0.8899], ["O", 0.2451, 0.9545, 0.9544], ["Al", 0.8518, 0.8279, 0.6688], ["O", 0.5389, 0.7751, 0.8606], ["Al", 0.7033, 0.7748, 0.8618], ["O", 0.4766, 0.7109, 0.5258], ["O", 0.711, 0.5153, 0.7345], ["Hf", 0.6454, 0.1241, 0.5208], ["O", 0.9922, 0.2716, 0.959], ["Al", 0.2608, 0.3275, 0.7456], ["O", 0.5513, 0.0767, 0.5806], ["O", 0.3341, 0.3397, 0.6937], ["O", 0.7568, 0.9854, 0.5311], ["O", 0.4865, 0.4784, 0.4761], ["Al", 0.938, 0.6078, 0.5264], ["O", 0.1715, 0.6417, 0.6638], ["O", 0.9959, 0.9019, 0.799], ["Al", 0.1971, 0.2981, 0.6667], ["O", 0.364, 0.5654, 0.8716], ["Al", 0.2146, 0.531, 0.8919], ["O", 0.1086, 0.6371, 0.99], ["Hf", 0.5024, 0.2823, 0.6645], ["O", 0.3081, 0.4636, 0.5421], ["Al", 0.6789, 0.3612, 0.7496], ["Al", 0.3946, 0.3635, 0.5032], ["Al", 0.4612, 0.6422, 0.7711], ["O", 0.9725, 0.425, 0.8972], ["Hf", 0.8675, 0.2203, 0.7977], ["O", 0.9609, 0.656, 0.8004], ["O", 0.0033, 0.902, 0.8831], ["Hf", 0.7891, 0.6869, 0.7729], ["Hf", 0.1275, 0.7609, 0.8107], ["O", 0.2212, 0.2197, 0.563], ["Al", 0.6347, 0.4535, 0.8319], ["O", 0.1042, 0.6257, 0.8626], ["O", 0.8423, 0.5114, 0.6171], ["O", 0.5339, 0.0304, 0.4793], ["O", 0.5068, 0.5132, 0.8023], ["O", 0.2959, 0.8065, 0.8763], ["Al", 0.8776, 0.3542, 0.9368], ["Hf", 0.7149, 0.4228, 0.5786], ["O", 0.8467, 0.0998, 0.8465], ["O", 0.3941, 0.2934, 0.611], ["O", 0.1381, 0.751, 0.7486], ["O", 0.9554, 0.9645, 0.6825], ["O", 0.462, 0.734, 0.946], ["Hf", 0.5646, 0.8301, 0.7074], ["O", 0.2956, 0.1705, 0.7619], ["O", 0.8251, 0.2953, 0.7358], ["Hf", 0.2564, 0.749, 0.7038], ["Hf", 0.749, 0.5406, 0.6715], ["Al", 0.1712, 0.0972, 0.5937], ["O", 0.2393, 0.6975, 0.4755], ["O", 0.8622, 0.0708, 0.7518], ["O", 0.5598, 0.2686, 0.7282], ["O", 0.7859, 0.5509, 0.5334], ["O", 0.6299, 0.9962, 0.7232], ["Hf", 0.0321, 0.5563, 0.634], ["Al", 0.4092, 0.1606, 0.5728], ["O", 0.5108, 0.2945, 0.9525], ["Al", 0.3651, 0.4341, 0.8298], ["O", 0.4662, 0.2402, 0.5285], ["Hf", 0.3079, 0.6552, 0.5298], ["O", 0.2863, 0.443, 0.7804], ["O", 0.8049, 0.0009, 0.9492], ["O", 0.6326, 0.4308, 0.8846], ["O", 0.407, 0.9132, 0.7306], ["Al", 0.9523, 0.3355, 0.7032], ["O", 0.7277, 0.2609, 0.5593], ["O", 0.0023, 0.5512, 0.4804], ["O", 0.7609, 0.9187, 0.8831], ["O", 0.6232, 0.6168, 0.4411], ["O", 0.2879, 0.3079, 0.4685], ["O", 0.3228, 0.0375, 0.5979], ["O", 0.8663, 0.8048, 0.7276], ["Hf", 0.0728, 0.2888, 0.8629], ["O", 0.3446, 0.7328, 0.7963], ["O", 0.4938, 0.0435, 0.8052], ["O", 0.2306, 0.9092, 0.6678], ["O", 0.7747, 0.8262, 0.8138], ["O", 0.6012, 0.7334, 0.7624], ["O", 0.0389, 0.5934, 0.5718], ["O", 0.1082, 0.0183, 0.736], ["Al", 0.3661, 0.986, 0.6483], ["O", 0.4148, 0.1144, 0.6787], ["Al", 0.1098, 0.0179, 0.6805], ["O", 0.7455, 0.5766, 0.8246], ["O", 0.775, 0.2433, 0.9173], ["O", 0.6272, 0.4222, 0.6465], ["Al", 0.6192, 0.0148, 0.6257], ["O", 0.1225, 0.1258, 0.4488], ["O", 0.4229, 0.6725, 0.7148], ["O", 0.7109, 0.7202, 0.6737], ["O", 0.6349, 0.1228, 0.9871], ["O", 0.7564, 0.9507, 0.647], ["O", 0.1589, 0.1461, 0.6497], ["O", 0.867, 0.3809, 0.4456], ["Al", 0.4696, 0.1443, 0.8519], ["O", 0.1118, 0.3199, 0.7151], ["Hf", 0.401, 0.8883, 0.8283], ["O", 0.713, 0.2139, 0.4716], ["O", 0.4395, 0.2945, 0.8402], ["Hf", 0.4713, 0.0864, 0.7423], ["O", 0.6463, 0.1575, 0.6549], ["O", 0.6974, 0.3236, 0.803], ["O", 0.7997, 0.4626, 0.9638], ["O", 0.1279, 0.1187, 0.9947], ["Hf", 0.8015, 0.0998, 0.6892], ["O", 0.5071, 0.9041, 0.6474], ["O", 0.9567, 0.7449, 0.6352], ["Al", 0.2618, 0.3631, 0.5831], ["O", 0.9479, 0.9528, 0.4691], ["O", 0.1571, 0.4024, 0.6252], ["O", 0.2362, 0.4998, 0.9449], ["O", 0.3659, 0.0324, 0.872], ["O", 0.2201, 0.945, 0.8131], ["O", 0.2143, 0.3937, 0.8605], ["O", 0.9369, 0.3755, 0.8226], ["Al", 0.8439, 0.8834, 0.5026], ["Al", 0.4204, 0.7044, 0.8944], ["Al", 0.8883, 0.9363, 0.8404], ["Hf", 0.1976, 0.9724, 0.896], ["Hf", 0.9209, 0.5628, 0.8564], ["O", 0.5668, 0.4925, 0.5548], ["O", 0.9367, 0.7761, 0.5333], ["O", 0.9325, 0.4905, 0.688], ["Hf", 0.6139, 0.6073, 0.509], ["O", 0.1304, 0.1369, 0.8881], ["O", 0.7479, 0.7629, 0.4794], ["O", 0.9155, 0.2206, 0.6666], ["O", 0.6314, 0.6179, 0.9866], ["O", 0.376, 0.8739, 0.4463], ["O", 0.6003, 0.1426, 0.8845], ["O", 0.2231, 0.7623, 0.5692], ["Al", 0.8815, 0.8545, 0.921], ["Al", 0.1708, 0.0784, 0.7831], ["Al", 0.7512, 0.0865, 0.899], ["O", 0.9429, 0.7984, 0.9663], ["Hf", 0.0521, 0.8062, 0.5818], ["Al", 0.6161, 0.2944, 0.911], ["O", 0.0626, 0.1857, 0.8045]]}, "definitions": "The barrier for holes is the channel's valence edge less the insulator's, and that for electrons is the insulator's conduction edge less the channel's. By our own rule, the glass's valence edge passes over one filled level for every 20 anions, which in oxides usually puts it 0.2 to 0.7 eV under the highest, and with nitrogen can put it further. Its conduction edge passes over up to as many empty levels that are spread over fewer than ten atoms.", "run_times": ["r²SCAN and HSE06 on the channel's crystal in our DFT code (8 atoms): 26 s on 16 vCPUs (Intel Xeon).", "melt, quench and vibrations of the glass with PET-MAD, 6 runs (108 atoms): 1,012 to 2,528 s each on 4 vCPUs (AMD EPYC, Intel Xeon).", "r²SCAN relaxation of the glass in our DFT code, 6 runs (108 atoms): 90 to 277 s each on 16 vCPUs (AMD EPYC, Intel Xeon).", "levels of the glass in our DFT code, once with HSE06 and twice with dielectric-dependent PBE0, 6 runs (108 atoms): 257 to 540 s each on 16 vCPUs (AMD EPYC, Intel Xeon).", "melt and quench of the insulator on the channel with PET-MAD, 10 runs (231 atoms): 638 to 1,992 s each on 16 vCPUs (AMD EPYC, Intel Xeon).", "r²SCAN relaxation of the stack in our DFT code, 10 runs (231 atoms): 104 to 374 s each on 16 vCPUs (AMD EPYC, Intel Xeon)."]}